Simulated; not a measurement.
{"material": "amorphous SiO₂/largely crystalline HfO₂ with an oxide layer of 75% Sn and 25% Tm", "family": "dipole layers between amorphous silica and largely crystalline hafnia", "design": {"dopant": "Sn", "codopant": "Tm", "share": 25}, "added_cations_1e14_per_cm2": {"Sn": 5.44, "Tm": 1.81}, "method": "Learned potentials made this structure. NEP89 quenched the two films, and PET-MAD relaxed them, and then, with every mass set to 25 u, melted the middle of the stack at 5000 K, held it at 3200 K for 4.5 ps, cooled it to 1400 K in 9 ps and then to 100 K, and relaxed it. r²SCAN in our DFT code at 500 eV (PAW, Γ point, dipole correction) then relaxed it for up to 12 steps, towards 0.12 eV/Å. Atoms tagged 0 stayed where the potentials put them, and those tagged 2 moved as one body. The undoped stacks' and crystalline oxides' values were calculated beforehand in our DFT code, with the same PAW files. A threshold shift is the vacuum step of a blank, which is the same stack with a layer of HfO₂, less this stack's. The learned potential is poor for open 4f shells, so it melted Lu in place of Tm, and only the DFT relaxation tells the two apart. There Tm is trivalent, with its 4f electrons held in the core, so their levels are left out of the gap.", "check_against_measurements": "This method missed its check: for six elements, differences between mean shifts were 0.32 V off, where 0.25 was allowed and predicting no change gives 0.44. That supports a large change's direction, and not its size. The other quantities are unchecked. No measured shift was compared for Sn. No measured shift was compared for Tm.", "limits": "There is no silicon channel, gate metal or fixed charge, and the layer was put at the interface by hand. The potentials have no explicit long-range electrostatics. PET-MAD's energies favour large dipoles more than r²SCAN's do, so it probably exaggerates differences between layers. The slab's free faces can set its gap. The melt's height is fixed by an assumed volume for each oxide, which the added thickness mostly repeats.", "note": "This is one small glass. Its step scatters from glass to glass by 0.6 to 1.2 V, depending on the layer, so only the mean of many is a prediction. A state's shares are as our DFT code divides it among the atoms, and another division would give other shares.", "caution": "Some of these results are doubtful; see the notes after them.", "zero_of_the_shifts": "The blank only adds HfO₂ to HfO₂, which should shift nothing, yet its vacuum step lies 0.26 ± 0.05 V from that of the stack with no layer, for an unknown cause. So the zero of these shifts is unsure by about that much, and those from the blank were mostly more negative than the measured ones. This layer's mean shift is negative from the blank and positive from the stack with no layer, so the calculation doesn't show which way it moves a threshold.", "threshold_shift_of_all_cells_V": {"mean": -0.07, "standard_error": 0.075, "cells": 117, "mean_from_the_stack_with_no_layer": 0.19}, "r2SCAN": {"vacuum_step_hafnia_less_silica_eV": -1.448, "slab_gap_eV": 1.361, "highest_filled_state_shares": {"Si": 0.0, "O": 0.95, "Hf": 0.04, "Sn": 0.0, "Tm": 0.0}, "lowest_empty_state_shares": {"Si": 0.02, "O": 0.56, "Hf": 0.02, "Sn": 0.39, "Tm": 0.01}, "threshold_shift_V": -0.178, "largest_force_left_eV_per_angstrom": 0.241, "dopants": {"Sn": {"effective_coordination_number": 4.79, "oxygen_bond_angstrom": 2.021, "share_of_its_oxygens_on_Si": 0.5, "share_of_its_oxygens_on_Hf": 0.54}, "Tm": {"effective_coordination_number": 5.51, "oxygen_bond_angstrom": 2.242, "share_of_its_oxygens_on_Si": 0.67, "share_of_its_oxygens_on_Hf": 0.75}}, "Si_O_Si_bridges": 36, "oxygens_on_one_Si": 24, "O_O_bonds": 0}, "structure_from_the_learned_potentials": {"cell_angstrom": [10.5, 10.5, 29.0], "elements": "Si Si O O Si O O Si O Si Si Si O O O O Si Si O O O O Si O O O O O Si O Si O O O O O Si O Si O Si O O O O O O O O O Si O Si Si Si Si O Si O O O O O Si Si O O O O O O Si O O O O O O Hf O O O O O Hf O O Hf O Hf O O Hf O O O Hf Hf O Hf Hf O O Hf O O O O Hf Hf O Hf Hf Hf O O O O Hf O O O O O O O Hf O Hf Hf O O Hf O O O O Hf Hf Hf O Hf O O O O O O O Sn Tm O Sn Sn Sn O O Tm O O O O Sn Sn O O O", "tags": "10011110111001011101001010100101101010011100011111101000111000010011101011221221211222222111112112122221121222212121111222111111212221212121112211111111111111111111111", "positions_angstrom": [[4.062, 4.766, 11.38], [10.06, 7.42, 6.126], [2.42, 7.739, 7.265], [3.803, 8.315, 9.668], [0.4, 9.52, 12.96], [0.626, 3.561, 9.237], [3.997, 4.307, 9.837], [6.4, 3.985, 6.673], [6.661, 0.481, 10.794], [2.897, 8.052, 13.939], [5.798, 4.41, 17.817], [7.18, 6.887, 5.82], [9.618, 8.591, 7.178], [3.853, 8.227, 15.236], [2.889, 2.609, 8.189], [0.8, 9.335, 9.616], [2.405, 1.185, 11.856], [7.665, 3.399, 9.287], [6.654, 5.325, 5.73], [1.583, 10.408, 12.392], [2.307, 5.9, 5.469], [6.117, 7.909, 5.089], [2.152, 3.851, 13.406], [0.992, 3.598, 6.663], [1.286, 8.587, 14.034], [8.722, 7.001, 5.26], [0.902, 4.411, 14.249], [6.251, 1.048, 8.236], [8.091, 9.01, 7.543], [5.068, 3.876, 12.24], [3.432, 8.661, 8.115], [1.987, 1.134, 10.284], [4.578, 4.436, 16.766], [0.709, 1.144, 8.11], [8.399, 1.908, 9.191], [4.889, 4.062, 7.242], [0.776, 3.276, 17.138], [2.571, 5.163, 7.943], [4.986, 8.916, 5.714], [2.555, 4.639, 12.01], [1.574, 0.159, 9.069], [6.615, 1.566, 16.627], [0.806, 8.001, 5.222], [0.138, 6.085, 6.887], [6.625, 2.439, 6.092], [9.055, 0.501, 16.077], [10.365, 8.387, 11.896], [2.616, 6.458, 14.043], [10.216, 6.865, 9.659], [8.531, 4.373, 10.22], [3.468, 7.613, 11.093], [2.778, 10.134, 8.108], [0.54, 7.979, 10.466], [1.266, 2.675, 7.998], [3.678, 4.028, 8.309], [6.469, 0.862, 6.612], [1.908, 7.196, 10.901], [9.203, 9.618, 16.86], [6.275, 3.12, 10.015], [7.447, 4.266, 7.872], [7.717, 10.283, 6.556], [4.834, 8.659, 7.321], [3.55, 8.438, 5.028], [7.353, 0.632, 9.376], [1.484, 5.181, 6.717], [7.299, 7.582, 7.306], [5.694, 3.047, 18.768], [8.002, 9.662, 9.017], [2.047, 4.204, 16.899], [5.354, 0.035, 5.687], [3.324, 3.895, 14.536], [2.321, 7.546, 5.65], [1.262, 1.817, 16.504], [6.742, 1.668, 13.202], [3.719, 4.348, 23.921], [6.164, 7.842, 23.969], [5.165, 0.792, 19.986], [6.484, 6.09, 22.157], [7.601, 0.842, 22.437], [7.161, 4.52, 16.886], [3.763, 6.087, 21.961], [5.679, 5.692, 18.851], [2.585, 7.794, 20.262], [9.018, 9.59, 21.96], [7.602, 4.341, 22.443], [8.972, 7.842, 23.918], [3.718, 0.843, 23.912], [2.353, 7.839, 22.438], [6.16, 0.838, 23.962], [2.936, 5.699, 16.017], [7.81, 0.688, 20.341], [10.139, 5.329, 12.22], [9.281, 9.609, 19.899], [9.105, 8.221, 16.055], [8.966, 0.844, 23.913], [5.079, 7.914, 19.935], [1.434, 0.773, 18.401], [10.266, 6.09, 23.546], [2.574, 9.539, 18.31], [2.353, 4.341, 22.443], [5.018, 9.588, 23.54], [6.483, 2.592, 22.154], [1.238, 9.591, 22.159], [3.817, 6.221, 19.764], [8.111, 4.346, 20.29], [6.163, 4.337, 23.972], [0.109, 9.59, 17.729], [9.012, 2.595, 21.96], [5.015, 6.089, 23.548], [2.35, 0.842, 22.441], [3.762, 2.598, 21.962], [8.052, 6.51, 16.314], [7.604, 7.84, 22.442], [3.947, 2.464, 19.831], [1.234, 6.09, 22.152], [10.418, 7.984, 19.854], [9.877, 3.951, 16.74], [7.8, 8.001, 20.332], [9.561, 2.81, 20.006], [8.97, 4.348, 23.918], [3.766, 9.588, 21.956], [1.233, 2.591, 22.151], [2.595, 0.833, 20.316], [8.374, 6.549, 18.267], [3.196, 6.675, 17.89], [1.227, 6.843, 16.228], [1.323, 7.643, 18.167], [0.58, 5.929, 18.628], [10.265, 9.589, 23.548], [9.578, 5.974, 19.915], [0.914, 7.838, 23.968], [0.909, 0.842, 23.97], [5.015, 2.59, 23.547], [3.192, 4.339, 20.16], [0.913, 4.338, 23.969], [8.401, 2.207, 18.413], [3.722, 7.841, 23.911], [3.938, 9.618, 19.759], [10.264, 2.591, 23.545], [7.966, 0.598, 14.248], [8.084, 9.651, 18.132], [6.693, 0.994, 18.61], [6.489, 9.589, 22.149], [9.012, 6.092, 21.96], [0.693, 2.759, 18.684], [8.735, 5.787, 14.586], [8.637, 2.631, 14.586], [4.063, 0.549, 15.49], [3.25, 1.818, 18.131], [10.356, 4.999, 10.302], [0.313, 6.381, 14.139], [9.589, 10.272, 13.43], [5.191, 9.569, 15.957], [8.276, 2.767, 16.515], [6.64, 7.692, 18.71], [5.465, 9.681, 18.024], [10.46, 0.728, 19.886], [3.512, 2.407, 16.081], [4.431, 6.353, 11.337], [6.342, 7.484, 16.693], [0.098, 4.374, 20.582], [3.536, 8.472, 12.491], [5.696, 2.048, 11.621], [8.394, 4.24, 13.14], [6.8, 9.636, 14.866], [1.82, 2.369, 12.797], [3.989, 1.107, 11.916]]}, "structure_after_r2SCAN": {"cell_angstrom": [10.5, 10.5, 29.0], "elements": "Si Si O O Si O O Si O Si Si Si O O O O Si Si O O O O Si O O O O O Si O Si O O O O O Si O Si O Si O O O O O O O O O Si O Si Si Si Si O Si O O O O O Si Si O O O O O O Si O O O O O O Hf O O O O O Hf O O Hf O Hf O O Hf O O O Hf Hf O Hf Hf O O Hf O O O O Hf Hf O Hf Hf Hf O O O O Hf O O O O O O O Hf O Hf Hf O O Hf O O O O Hf Hf Hf O Hf O O O O O O O Sn Tm O Sn Sn Sn O O Tm O O O O Sn Sn O O O", "tags": "10011110111001011101001010100101101010011100011111101000111000010011101011221221211222222111112112122221121222212121111222111111212221212121112211111111111111111111111", "positions_angstrom": [[4.128, 4.763, 11.363], [10.06, 7.42, 6.126], [2.42, 7.739, 7.265], [3.861, 8.351, 9.659], [0.64, 9.536, 12.962], [0.612, 3.54, 9.249], [4.001, 4.28, 9.84], [6.4, 3.985, 6.673], [6.761, 0.549, 10.886], [3.012, 7.967, 13.92], [5.943, 4.221, 17.717], [7.18, 6.887, 5.82], [9.618, 8.591, 7.178], [4.052, 8.065, 15.156], [2.889, 2.609, 8.189], [0.826, 9.361, 9.679], [2.585, 1.21, 11.837], [7.624, 3.385, 9.251], [6.654, 5.325, 5.73], [1.861, 10.381, 12.414], [2.307, 5.9, 5.469], [6.117, 7.909, 5.089], [2.149, 3.836, 13.324], [0.992, 3.598, 6.663], [1.45, 8.63, 14.125], [8.722, 7.001, 5.26], [0.773, 4.342, 14.076], [6.251, 1.048, 8.236], [8.091, 9.01, 7.543], [5.187, 3.966, 12.263], [3.432, 8.661, 8.115], [2.131, 1.111, 10.282], [4.75, 4.245, 16.636], [0.709, 1.144, 8.11], [8.394, 1.918, 9.184], [4.889, 4.062, 7.242], [0.978, 3.162, 17.179], [2.571, 5.163, 7.943], [4.986, 8.916, 5.714], [2.621, 4.638, 11.992], [1.6, 0.173, 9.074], [7.028, 1.384, 16.387], [0.806, 8.001, 5.222], [0.138, 6.085, 6.887], [6.625, 2.439, 6.092], [9.307, 0.068, 15.89], [10.613, 8.318, 11.991], [2.607, 6.396, 14.02], [10.167, 6.915, 9.716], [8.414, 4.378, 10.222], [3.529, 7.569, 11.032], [2.778, 10.134, 8.108], [0.623, 7.964, 10.475], [1.266, 2.675, 7.998], [3.678, 4.028, 8.309], [6.469, 0.862, 6.612], [1.987, 7.123, 10.76], [9.498, 9.235, 16.718], [6.212, 3.094, 9.921], [7.447, 4.266, 7.872], [7.717, 10.283, 6.556], [4.834, 8.659, 7.321], [3.55, 8.438, 5.028], [7.35, 0.642, 9.389], [1.484, 5.181, 6.717], [7.299, 7.582, 7.306], [5.899, 2.824, 18.596], [7.972, 9.663, 9.025], [2.213, 4.091, 16.832], [5.354, 0.035, 5.687], [3.27, 3.862, 14.489], [2.321, 7.546, 5.65], [1.372, 1.704, 16.46], [7.623, 2.36, 12.931], [3.945, 4.146, 23.849], [6.39, 7.64, 23.896], [5.382, 0.632, 19.885], [6.71, 5.888, 22.084], [7.827, 0.641, 22.364], [7.306, 4.342, 16.775], [3.989, 5.885, 21.888], [5.886, 5.517, 18.712], [2.823, 7.598, 20.176], [9.244, 9.388, 21.887], [7.827, 4.14, 22.37], [9.198, 7.641, 23.845], [3.944, 0.641, 23.839], [2.578, 7.638, 22.366], [6.385, 0.636, 23.889], [3.131, 5.592, 15.989], [7.972, 0.404, 20.21], [10.069, 5.106, 12.083], [9.482, 9.404, 19.846], [9.377, 7.85, 15.821], [9.192, 0.643, 23.841], [5.333, 7.767, 19.803], [1.645, 0.568, 18.3], [10.492, 5.888, 23.473], [2.837, 9.383, 18.252], [2.578, 4.14, 22.37], [5.243, 9.386, 23.468], [6.709, 2.391, 22.082], [1.464, 9.389, 22.086], [4.091, 6.04, 19.71], [8.35, 4.146, 20.13], [6.389, 4.136, 23.9], [0.404, 9.283, 17.551], [9.237, 2.394, 21.888], [5.241, 5.887, 23.476], [2.575, 0.64, 22.369], [3.988, 2.396, 21.89], [8.089, 6.274, 16.194], [7.83, 7.638, 22.37], [4.129, 2.269, 19.744], [1.459, 5.888, 22.079], [10.649, 7.813, 19.815], [10.07, 3.886, 16.861], [8.042, 7.743, 20.242], [9.831, 2.66, 19.975], [9.196, 4.146, 23.846], [3.991, 9.386, 21.884], [1.458, 2.389, 22.079], [2.812, 0.654, 20.224], [8.532, 6.375, 18.098], [3.422, 6.478, 17.847], [1.43, 6.718, 16.24], [1.564, 7.474, 18.239], [0.768, 5.758, 18.576], [10.491, 9.388, 23.475], [9.748, 5.793, 19.834], [1.14, 7.636, 23.896], [1.134, 0.64, 23.898], [5.24, 2.389, 23.475], [3.475, 4.156, 20.045], [1.139, 4.136, 23.896], [8.665, 1.961, 18.373], [3.948, 7.639, 23.838], [4.17, 9.458, 19.717], [10.489, 2.389, 23.473], [8.236, 0.57, 14.248], [8.374, 9.273, 17.986], [6.904, 0.826, 18.52], [6.714, 9.387, 22.076], [9.238, 5.891, 21.888], [0.985, 2.587, 18.697], [8.808, 5.455, 14.513], [9.254, 2.406, 14.743], [4.297, 0.413, 15.469], [3.435, 1.667, 18.018], [10.22, 5.007, 10.128], [0.396, 6.541, 14.378], [9.802, 10.324, 13.305], [5.427, 9.394, 15.836], [8.52, 2.693, 16.574], [6.891, 7.608, 18.583], [5.766, 9.567, 17.898], [10.67, 0.492, 19.74], [3.594, 2.274, 15.972], [4.518, 6.336, 11.273], [6.503, 7.425, 16.51], [0.313, 4.23, 20.539], [3.583, 8.382, 12.459], [5.942, 2.214, 11.665], [9.221, 3.841, 13.365], [6.873, 9.691, 14.521], [1.82, 2.351, 12.724], [4.172, 1.309, 12.003]]}, "notes_on_the_results": {"known_limit": "Where our DFT code holds a lanthanide's 4f shell in the core, it uses pslibrary's PAW files with an added f projector. That projector was set by agreement with VASP, so a repeat in VASP isn't wholly independent. "}, "run_times": ["melt and quench of 2 cells with the learned potential PET-MAD, 64 runs (167 atoms): 2,134 to 5,450 s each on 4 vCPUs (AMD EPYC, Intel Xeon).", "r²SCAN relaxation in our DFT code, 127 runs (167 atoms): 148 to 1,973 s each on 16 vCPUs (AMD EPYC, Intel Xeon).", "HSE06 single point in our DFT code, 4 runs (167 atoms): 492 to 807 s each on 16 vCPUs (AMD EPYC)."]}